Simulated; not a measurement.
{"formula": "MoCr8", "space_group": "I4/mmm", "property": "plasma frequency and Fermi velocity", "method": {"name": "r²SCAN", "program": "The DFT code and BoltzTraP2 26.3.1", "known_error": "In our tests on 28 metals, its plasma frequencies missed the measured ones by 13% in the median and were mostly too high, most of all in the magnets Fe and FeSn, at 1.7 and 2.6 times the measured."}, "notes": ["BoltzTraP2 interpolated the bands from 250 irreducible k-points. The sums over the Fermi surface are at 300 K, without spin–orbit coupling. The plasma frequency is Drude's, unscreened. All electrons are taken to have one mean free path λ, which isn't calculated. Correlations that make electrons heavier are left out.", "These are the figures of the magnetic order that is given, and can change much with that order.", "The remaining notes are on the crystal's structure and ground state.", "r²SCAN puts the magnetic metals Cr, Fe and Co too low in energy beside many of their compounds, so one that has been made can seem unstable, most of all where that element is among its competing phases.", "r²SCAN can give a metal moments that are too large, or that the real one lacks, and can choose the wrong order.", "r²SCAN's large moments on Cr made several metals' volumes over 5% too large in our tests."], "values": {"plasma_frequency_eV": 2.76, "rms_fermi_velocity_1e5_m_per_s": 4.83, "resistivity_times_mean_free_path_1e-16_ohm_m2": 32.4, "lowest_plasma_frequency_eV": 2.57, "highest_plasma_frequency_eV": 3.11, "resistivity_times_mean_free_path_along_best_axis_1e-16_ohm_m2": 25.2, "resistivity_times_mean_free_path_along_worst_axis_1e-16_ohm_m2": 37.7}, "structure": {"cell": {"a": 8.939, "c": 2.983}, "sites": [["Mo", "2a", 0, 0, 0], ["Cr", "8h", 0.3325, 0.3325, 0], ["Cr", "8i", 0.3354, 0, 0]], "relaxed_in": "r²SCAN", "starting_structure": "a calculated one from the Alexandria database"}, "ground_state": {"method": "r²SCAN", "program": "dft", "energy_above_hull_meV_per_atom": 59, "magnetic_order": "antiferromagnetic"}, "notes_on_the_results": {"notes": ["The plasma frequency is 2.57 eV in the ab plane and 3.11 along c, with a root mean square of 2.76. On their own k-mesh, these sums have 0.17 states per eV and atom at the Fermi level.", "The resistivity times λ is 37.7 × 10⁻¹⁶ Ω m² in the ab plane and 25.2 along c, with a harmonic mean of 32.4."]}, "run_times": {"this_property": ["r²SCAN single point with band energies, 5 runs (18 atoms, 352 k-points, spin-polarised): from 26 s (bands at 50 k-points) to 83 s (bands at 320 k-points) on 16 vCPUs (AMD EPYC), summing to 4.6 min.", "BoltzTraP2, band interpolation and Boltzmann transport, 3 runs (18 atoms): from 5 s (18 bands, 50 irreducible k-points) to 6 s (24 bands, 250 irreducible k-points) on 4 vCPUs (Intel Xeon), summing to 17 s.", "Together these used 74 vCPU-minutes."]}}